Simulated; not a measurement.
{"film": "amorphous In–Ga–Zn oxide (In:Ga:Zn = 1:3:6)", "defect": "one added H", "method": "Plane-wave PAW DFT in VASP 6.6.1, with the potentials In_d, Ga_d_GW, Zn, O and H, at 450 eV, in a periodic amorphous cell of about 72 metal atoms, made self-consistent at the one k-point (¼, ¼, ¼). Each run begins with a rough one in PBEsol, which in a charged cell gives a BRMIX warning, as it starts from neutral atoms. Every run is a single point at a structure that r²SCAN relaxed in our DFT code, in a cell that a learned potential had quenched. A defect's structure is a minimum from a search about one site. It needn't be the lowest there, nor its charge the stable one. The cell has one defect for about 100 O, and a uniform background cancels any charge. Its O are matched to the perfect film's by the least movement, which also names any vacant site, and a distance from the defect is from the nearest of that site and its H. The O K edge is the absorption of X-rays by one O's 1s electron, in the dipole approximation, as the mean of three polarisations. The cell is made self-consistent, without spin, with a whole 1s electron or half of one taken from that O and from the cell, in the meta-GGA r²SCAN or LAK. With that density held, the empty levels are found at four special k-points. A line's energy is its level, plus the cost in total energy of the whole hole in the same functional, plus one constant for each method, which puts crystalline ZnO's highest peak at 537.6 eV, the median of seven published spectra, which span 1.1 eV. Lines are Gaussians, 1 eV wide at half height, and there are no vibrations or excitations of a second electron. Everything is for 528 to 548 eV. The edge is where the cross-section first reaches 0.25 Mb, the mean energy is weighted by it, and a peak is a maximum that stands out by 3% of the highest. An initial-state shift is the depth of r²SCAN's 1s level with no hole, less the mean in the perfect cell. For that, the levels of the half of the atoms that lie furthest from the defect are aligned with the perfect cell's. The O is the hydroxyl's, or at a vacancy the one within 4 Å whose level the vacancy changes most, up or down. It's compared with the O at the same site of the perfect film. A film's spectrum would be the mean over all its O. The initial-state shifts aren't corrected for the charged defect's periodic images or background. In, Ga and Zn count as bonded to O within 2.65, 2.35 and 2.5 Å, and to H within 2.45, 2.2 and 2.25, and H to O within 1.3.", "film's_making": "The film is modelled by 8 cubic, periodic and stoichiometric cells of 154 atoms, with no surface and no hydrogen of their own. A learned potential cooled each from a melt, at 10 K/ps from 1,900 to 700 K, at no pressure. r²SCAN relaxed the cells to zero pressure, though a cube keeps a shear stress of about 1 GPa, and aged them: it put a vacancy (neutral, and +2) or a proton at each O, or a hydride beside each metal atom, relaxed, undid that and relaxed again, and kept any form that was over 0.04 eV lower with no O–O or metal–metal bond. A wider search can still find lower ones. A sputtered or ALD film isn't made so, and its structure may differ.", "known_errors": "At three sites in r²SCAN with a whole hole, a 3×3×3 mesh in place of the four k-points changed the cross-section by 1% on average, and moved the edge and peaks by at most 0.1 eV, though a faint peak can come or go. No larger cell was tried, and no second code has repeated a spectrum.", "lab_check": "Six measured peaks of crystalline β-Ga₂O₃, In₂O₃ and Mg(OH)₂ were compared with our nearest ones. On the scale that we had fixed beforehand, from the highest peaks of ZnO and MgO, r²SCAN's with a whole hole were 1.0 eV off on average, or 30% of the peaks' spacing, which misses our bar of 15%. That matched different peaks of MgO, so after seeing the spectra we set the scale here on ZnO alone. On it the miss is 0.5 eV (15%) with a whole hole in either functional, which is no fresh test. Half a hole does as well on the oxides, but gives no separate first peak in the hydroxide. The heights weren't checked, and we found no measured spectrum of a film like these or of a defect.", "series": "O K edges: added H atoms in amorphous In–Ga–Zn oxide (In:Ga:Zn = 1:3:6)", "cell": {"name": "cell 5, site 132", "atoms_with_no_defect": "In7 Ga21 Zn42 O84", "side_Å": 12.36, "film's_density_g/cm³": 5.44}, "charge": "+1", "hydrogen_is": "a hydroxyl", "atoms_within_4_Å_of_the_defect_or_described_below,_by_their_numbers_in_this_cell,_xyz_in_Å": "H 154: 0.00 0.00 0.00; O 94: 0.78 -0.50 0.43; O 81: -1.18 0.77 -0.52; Ga 22: 0.40 -2.32 0.21; Ga 19: -0.21 1.90 -1.65; Zn 65: -1.70 1.44 1.32; Zn 69: 2.71 0.14 0.21; O 135: -0.19 1.10 2.57; Ga 14: 0.22 -0.72 2.77; O 138: -0.75 -2.07 1.88; O 70: 0.31 0.67 -2.93; O 124: 1.63 -2.32 -1.45; Zn 53: 1.73 -0.74 -2.58; O 129: 2.83 0.68 -1.66; Zn 38: 1.47 2.15 2.23; In 6: -2.89 0.35 -1.87; O 115: 2.01 -1.10 2.78; O 136: 2.86 2.04 0.84; O 132: -3.42 -1.14 -0.34; Zn 48: -2.33 -2.54 -1.21; O 116: -1.74 -1.66 -2.80; O 88: -1.47 3.29 0.82; O 117: -0.64 -3.58 -0.73; O 141: 0.86 3.37 -1.31; O 148: 1.52 -3.46 1.11; Zn 66: 2.64 2.65 -1.35; Zn 63: -3.49 -1.09 1.59", "O": "atom 94", "is": "a hydroxyl's O", "neighbours_(and_how_many_O_each_metal_has)": "Ga at 1.87 Å (5 O), Zn at 2.05 Å (4 O); H at 1.022 Å", "from_the_defect_Å": 1.02, "in_the_perfect_film": "Ga at 1.85 Å (5 O), Zn at 1.93 Å (4 O), Ga at 1.96 Å (5 O)", "moved_from_there_Å": 0.33, "initial-state_shift_in_r²SCAN_eV": 0.69, "of_which_the_change_from_the_perfect_film_eV": 1.23, "absorption_in_the_perfect_film": {"cross-section_in_Mb_at_every_0.5_eV_from_528_eV": {"r²SCAN, whole hole": "0.00 0.00 0.00 0.00 0.00 0.01 0.04 0.11 0.26 0.47 0.72 0.83 0.80 0.81 0.85 0.80 0.67 0.55 0.53 0.58 0.62 0.64 0.66 0.69 0.71 0.70 0.72 0.78 0.84 0.78 0.61 0.50 0.43 0.36 0.31 0.32 0.37 0.36 0.36 0.37 0.32", "r²SCAN, half a hole": "0.00 0.00 0.00 0.00 0.01 0.03 0.08 0.16 0.27 0.44 0.66 0.76 0.77 0.87 0.94 0.84 0.69 0.60 0.62 0.69 0.74 0.73 0.72 0.72 0.73 0.77 0.88 1.01 1.05 0.96 0.83 0.70 0.55 0.43 0.40 0.44 0.44 0.45 0.46 0.40 0.36", "LAK, whole hole": "0.00 0.00 0.00 0.00 0.00 0.01 0.05 0.13 0.29 0.49 0.71 0.78 0.74 0.77 0.81 0.77 0.65 0.54 0.51 0.55 0.59 0.61 0.63 0.67 0.69 0.68 0.69 0.74 0.81 0.78 0.63 0.51 0.42 0.35 0.30 0.32 0.35 0.34 0.35 0.36 0.32"}, "peaks_in_eV_(and_Mb)": {"r²SCAN, whole hole": "533.5 (0.83), 535.0 (0.85), 542.1 (0.85), 547.3 (0.37)", "r²SCAN, half a hole": "534.9 (0.94), 541.9 (1.06), 546.8 (0.46)", "LAK, whole hole": "533.4 (0.78), 535.0 (0.81), 542.1 (0.82), 547.3 (0.36)"}, "edge_eV": {"r²SCAN, whole hole": 531.97, "r²SCAN, half a hole": 531.94, "LAK, whole hole": 531.89}, "mean_energy_eV": {"r²SCAN, whole hole": 539.07, "r²SCAN, half a hole": 539.39, "LAK, whole hole": 539.06}}, "absorption_with_the_defect": {"cross-section_in_Mb_at_every_0.5_eV_from_528_eV": {"r²SCAN, whole hole": "0.00 0.00 0.00 0.00 0.00 0.00 0.00 0.00 0.01 0.06 0.17 0.36 0.57 0.70 0.69 0.63 0.63 0.66 0.70 0.69 0.65 0.74 0.93 1.16 1.37 1.51 1.27 0.93 0.66 0.52 0.49 0.47 0.46 0.47 0.47 0.41 0.36 0.32 0.31 0.33 0.34", "r²SCAN, half a hole": "0.00 0.00 0.00 0.00 0.00 0.00 0.00 0.01 0.03 0.09 0.18 0.32 0.48 0.64 0.68 0.64 0.65 0.72 0.73 0.65 0.60 0.61 0.67 0.71 0.87 1.14 1.25 1.47 1.50 1.20 0.90 0.76 0.69 0.67 0.64 0.54 0.46 0.41 0.40 0.40 0.39", "LAK, whole hole": "0.00 0.00 0.00 0.00 0.00 0.00 0.00 0.00 0.01 0.06 0.16 0.34 0.54 0.67 0.67 0.61 0.61 0.65 0.69 0.70 0.66 0.72 0.91 1.16 1.36 1.47 1.25 0.91 0.67 0.50 0.47 0.46 0.46 0.46 0.46 0.42 0.36 0.32 0.31 0.32 0.34"}, "peaks_in_eV_(and_Mb)": {"r²SCAN, whole hole": "534.7 (0.72), 537.2 (0.71), 540.4 (1.51)", "r²SCAN, half a hole": "534.9 (0.69), 536.8 (0.74), 541.8 (1.54)", "LAK, whole hole": "534.7 (0.69), 537.3 (0.71), 540.5 (1.47)"}, "edge_eV": {"r²SCAN, whole hole": 533.23, "r²SCAN, half a hole": 533.27, "LAK, whole hole": 533.27}, "mean_energy_eV": {"r²SCAN, whole hole": 539.9, "r²SCAN, half a hole": 540.51, "LAK, whole hole": 539.92}}, "change_from_the_perfect_film_eV": {"edge": {"r²SCAN, whole hole": 1.26, "r²SCAN, half a hole": 1.33, "LAK, whole hole": 1.37}, "mean energy": {"r²SCAN, whole hole": 0.83, "r²SCAN, half a hole": 1.12, "LAK, whole hole": 0.86}}, "run_times": ["r²SCAN ground state, with core levels and field gradients, in VASP, 2 runs (154 to 155 atoms): 415 to 549 s each on 16 vCPUs (AMD EPYC).", "r²SCAN single point with a core hole, and its absorption at that density, in VASP, 2 runs (154 to 155 atoms): 1,838 to 3,181 s each on 16 vCPUs (AMD EPYC).", "r²SCAN single point with half a core hole, and its absorption at that density, in VASP, 2 runs (154 to 155 atoms): 1,532 to 1,746 s each on 16 vCPUs (Intel Xeon).", "LAK single point with a core hole, and its absorption at that density, in VASP, 2 runs (154 to 155 atoms): 1,907 to 2,084 s each on 16 vCPUs (AMD EPYC).", "LAK ground state, with core levels and field gradients, in VASP, 2 runs (154 to 155 atoms): 423 to 1,007 s each on 16 vCPUs (AMD EPYC)."]}